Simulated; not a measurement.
{"defect": "a dangling bond on Ga, backed by two As and one O", "passivant": "SH", "place": "0.7 Å into the GaAs from interface 1, the upper cation-terminated (001) face of GaAs under Al₂O₃", "stack": "Al₂O₃ on Ga-terminated GaAs(001)", "series": ["one dangling bond's passivants (at H115, a dangling bond on Ga, backed by two As and one O) in a stack of Al₂O₃ on Ga-terminated GaAs(001), by the passivant"], "model": "The clean cell has 257 atoms and is 11.3 × 11.3 Å in the plane. It repeats 18 Å of GaAs and 13 Å of amorphous Al₂O₃, with no vacuum. The cell is a periodic stack of 18 Å of GaAs(001), at its own r²SCAN lattice in the plane, and 13 Å of amorphous Al₂O₃, of about 3.2 g/cm³. The channel's two faces have 31 Ga–O and 2 Ga–H bonds. The film has just enough oxygen to close every shell. The learned potentials NEP89 and PET-MAD melted the film and cooled it over about 140 ps, with restraints that kept the faces' chosen bonds, the layers and a small dipole, and kept it from crystallising. It was chosen from several such quenches for a clean gap and a weak field in the channel, in r²SCAN. r²SCAN made and undid 24 defects in it, to let it settle, and relaxed its atoms and its period. A real interface has many local structures, and this is only one model.", "method": "Plane-wave PAW DFT in our DFT code, with waves that fade out about a cutoff of 510 eV and end at 561, the one k-point (¼, ¼, ¼) and 0.01 eV of Gaussian smearing. The meta-GGA r²SCAN and the screened hybrid HSE06 each relaxed all the atoms, at a fixed lattice. The learned potential PET-MAD, which knows no charge, relaxed 12 starts of the bare defect and 54 with the passivant, and proposed their forms. Rough neutral single points, and then the relaxed states' orbitals, suggested which charges could be stable with the Fermi level between about -1.6 and 2.7 eV on HSE06's scale below. No charge past ±4 was tried, nor past ±2 in a cell that differs from the clean one only by an O atom or an added H. r²SCAN relaxed the likeliest forms, and any that were built by rule, with the charge +1, 0 or −1 when bare and +2, +1 or 0 with the passivant. In each charge that the passivated one held, it also relaxed any new form among the lowest two that another learned potential found from those forms and 32 or more distortions. For the passivated defect that search had two rounds, whose starts and forms are counted together, repeats included. The second had more and other distortions, and handed up to twice as many forms to r²SCAN. HSE06 relaxed the lowest of them, and further starts. Each charge's lowest state was then solved again with a free spin and a search for lower electronic states. A charge counts only if it stays at the defect, and its periodic images are removed by this study's own solution of Komsa and Pasquarello's model for layered dielectrics. The single points are only of the charges that HSE06 holds. So small a cell can't show a shallow level. A layer's band edges are calculated apart, in the same functional on a k-mesh, and lined up by the potential at its inner atoms. They are the bulk material's, and lack a thin layer's confinement, though a monolayer's are those of the lone sheet. A crystal's have r²SCAN's shift from spin–orbit coupling, which nothing else has, and a glass's lie in the tails of its bands. No energy has vibrations or temperature.", "known_errors": "Against 10 measured activation energies of H₂'s reaction with dangling bonds and of the H's loss, with zero-point terms, HSE06 was 0.35 eV off on average (16% of their size). That missed our marks, but beat predicting no change between like cases. The others' mean misses were: HISS 0.36 eV (17%), r²SCAN 0.39 eV (18%). At the Si and Ge of a channel, its barriers counted from H₂ in the gas were on average 0.33 eV too low (21%), and its energies to free an H atom 0.48 eV too high (18%). Some of the measured barriers count from H₂ dissolved in the oxide, which could move that first error by 0.1 eV (6%) either way. Those are all in Si, SiGe, SiC or SiO₂, and no other material's, passivant's or step's energy was checked. r²SCAN's anharmonic X–H stretches were on average 2.6% from 12 measured ones, some of them on free surfaces. That failed our check, as it did no better between like cases than predicting no change. Against 10 measured levels of dangling bonds at Si and SiC under SiO₂, HSE06 was 0.58 eV off on average (28% of the gap). That failed our check, as it did no better between like cases than predicting no change. On Si its +1/0 levels were on average 0.31 eV too low (28%), and its 0/−1 levels 0.13 eV too high (12%). On SiC those of a C adatom over a second-layer C, which may not be the measured centre, were 2.01 eV too high (62%). Against 46 measured levels of main-group defects in bulk crystals, placed in the middle of such stacks' channels, HSE06 gave a value for 43, and was 0.13 eV off on average (7% of the gap). That missed our marks, but beat predicting no change between like cases. Against 24 measured levels of transition metals placed likewise, HSE06 was 0.18 eV off on average (13% of the gap). That passed our check. Against 9 measured levels in insulators, which are less surely assigned, HSE06 gave a value for 7, and was 0.54 eV off on average (8% of the insulator's calculated gap), mostly too low. That missed our marks, but beat predicting no change between like cases. Against 36 measured valence offsets at insulators, HSE06 was 0.73 eV off on average (36% of their size), mostly too low. That missed our marks, but beat predicting no change between like cases. HSE06's isotropic hyperfine couplings were a median of 22% from 9 measured ones. That missed our marks, but beat predicting no change between like cases. This stack's HSE06 barrier for holes from GaAs into amorphous Al₂O₃, as a mean over its interfaces, is 0.04 eV (1%) under the median of 3 laboratories' measurements, which span 0.7 eV. This stack's HSE06 barrier for electrons from the valence edge of GaAs into amorphous Al₂O₃, as a mean over its interfaces, is 0.83 eV (24%) under the median of 2 laboratories' measurements. A 4×4 k-mesh moved r²SCAN's formation energies of seven defects by up to 0.03 eV (about 1%) in a stack on Si that is 12 Å wide, and a Si vacancy's by 0.18 eV (about 5%) in one of 11 Å. The search for forms had one round unless the method says two, and it can miss a lower one, above all in a glass. After one round, a harder search put some charge over 0.1 eV lower in r²SCAN in 18 of 70 random defects, by 0.55 eV on average (19% of those formation energies) and up to 1.3. After two, a third round did so in 8 of 50 others, by 0.47 eV on average (23% of those formation energies) and up to 1.0. A state with fewer than two unpaired electrons had our DFT code's light search for lower electronic states, and its standard one lowered none of 180 such states. In 139 defects, VASP's r²SCAN levels on the same structures differed by 0.02 eV on average (0.8% of the first layer's HSE06 gap). In 73 cases drawn at random, a wider search from another seed found a passivated form over 0.1 eV lower in r²SCAN for 21, by up to 3.44 eV (74% of its binding energy). In 69 cases, VASP's r²SCAN binding energy on the same structures differed by 0.03 eV on average (0.5%).", "notes": ["The stack was built round an H atom at this site, so a larger passivant may have less room than one that was there as the insulator grew.", "In each charge the search preferred forms in which the passivant stays as a cap on that atom. One with other bonds can be lower.", "In HSE06 the passivant isn't only a cap, as it also bonds to other atoms: in charge 0, Al181. Such a charge's energies aren't those of one bond.", "Bare: In charge +1 the atoms ended in different forms in HSE06 and r²SCAN, so part of their difference is one of structure.", "With the passivant: Other charges were tried only in r²SCAN, which gave none that HSE06 took up. This cell can't show a shallow level."], "conventions": "Edges, levels and orbitals count from each functional's own valence edge of GaAs, where that layer comes nearest to the bare defect. A built-in field makes that edge vary with depth, which moves any energy that changes the charge. A binding energy is what it takes to remove the passivant, and a reaction energy is negative where passivation gives energy off. A solid element has its r²SCAN structure, a dense k-mesh, and no spin unless it's Cr, Mn, Fe, Co or Ni. An energy at an edge or at mid-gap has the Fermi level there in GaAs, and each defect in its lowest held charge. Atoms keep their numbers in the clean stack, added ones follow those, and z runs across the layers. Each near atom is at its periodic image nearest the defect, so a bond may cross the cell's edge. An IAO charge is an atom's charge in our DFT code's intrinsic atomic orbitals.", "band_edges_eV": {"HSE06": {"GaAs": {"valence": 0.0, "conduction": 1.25}, "amorphous Al₂O₃": {"valence": -2.76, "conduction": 2.68}}, "HISS": {"GaAs": {"valence": 0.0, "conduction": 1.62}, "amorphous Al₂O₃": {"valence": -3.26, "conduction": 3.24}}, "TASK": {"GaAs": {"valence": 0.0, "conduction": 1.56}, "amorphous Al₂O₃": {"valence": -2.34, "conduction": 3.78}}, "r²SCAN": {"GaAs": {"valence": 0.0, "conduction": 0.85}, "amorphous Al₂O₃": {"valence": -2.14, "conduction": 2.24}}, "G₀W₀ from HSE06, in the bulk crystal, on HSE06's scale, with no like correction to the defect's levels": {"known_error": "G₀W₀'s edges aren't shown to be better than the hybrids'. It has no vertex terms or vibrations, its gap of Si is 1.41 eV, or 26% over the 1.12 measured at room temperature, and a start from r²SCAN made seven crystals' gaps 6 to 15% narrower.", "GaAs": {"valence": -0.58, "conduction": 0.91}}}, "binding_energy_eV": {"against a free SH radical": {"with both in charge 0": {"HSE06": 2.66, "HISS": 2.95, "r²SCAN": 2.77}, "at the valence edge": {"HSE06": 1.51, "HISS": 1.55, "r²SCAN": 1.99}, "at mid-gap": {"HSE06": 2.14, "HISS": 2.36, "r²SCAN": 2.42}, "at the conduction edge": {"HSE06": 2.52, "HISS": 2.59, "r²SCAN": 2.77}}}, "reaction_energy_at_mid-gap_eV": {"exchanging atoms with orthorhombic S₈ and H₂ molecules": {"HSE06": -0.79, "HISS": -1.12, "r²SCAN": -0.98}, "from H₂S, giving off 1/2 H₂": {"HSE06": -0.36, "HISS": -0.63, "r²SCAN": -0.7}}, "effect on the gap of GaAs": {"bare, it has a deep level in the gap; with the passivant, it is neutral across the gap": ["HSE06", "HISS", "r²SCAN"]}, "lowest_held_charges_as_the_Fermi_level_rises_through_that_gap": {"bare": {"HSE06": ["+1", "−1"], "HISS": ["+1", "−1"], "TASK": ["+1", "0", "−1"], "r²SCAN": ["+1", "0"]}, "passivated": {"HSE06": ["0"], "HISS": ["0"], "r²SCAN": ["0"]}}, "charge_transition_levels_eV": {"bare": {"+1/0, which are never the lowest together in HSE06": {"HSE06": 1.15, "HISS": 1.4, "TASK": 1.02, "r²SCAN": 0.78}, "+1/−1": {"HSE06": 1.13, "HISS": 1.33, "TASK": 1.1, "r²SCAN": 0.85}, "0/−1, which are never the lowest together in HSE06": {"HSE06": 1.12, "HISS": 1.26, "TASK": 1.19, "r²SCAN": 0.92}}, "passivated": "No deep level was found."}, "agreement_of_the_functionals": {"spread_of_the_binding_energy_at_mid-gap": "0.28 eV, or 13% of HSE06's binding energy", "all_give_the_reaction_with_the_elements_one_sign": true, "all_give_one_effect_on_the_gap": true}, "bare_at_mid-gap_in_HSE06": [{"charge": "+1", "net_spin_moment_mu_B": 0, "atoms": [{"atom": "Ga103", "bonds_angstrom": {"O106": 1.853, "As92": 2.348, "As93": 2.398}, "bond_angles_degrees": [110.6, 118.6, 124.0], "iao_charge": 0.59, "iao_charge_in_the_clean_stack": 0.43}, {"atom": "O110", "bonds_angstrom": {"Al181": 1.739, "Ga98": 1.808}, "bond_angles_degrees": [151.2], "iao_charge": -0.88, "iao_charge_in_the_clean_stack": -0.82}, {"atom": "Al192", "bonds_angstrom": {"O189": 1.794, "O168": 1.856, "O135": 1.871, "O111": 1.881, "O255": 1.959}, "iao_charge": 1.31, "iao_charge_in_the_clean_stack": 1.28}], "broken_bonds_angstrom": {"O110–Al192": 3.1}, "largest_move_of_a_host_atom_angstrom": {"within 5 Å": 0.83, "beyond": 0.28}, "included_correction_for_periodic_images_eV": 0.04}], "passivated_in_HSE06": [{"charge": "0", "net_spin_moment_mu_B": 0, "atoms": [{"atom": "S258", "bonds_angstrom": {"H259": 1.337, "Ga103": 2.281, "Al181": 2.397}, "bond_angles_degrees": [93.9, 95.8, 137.6], "iao_charge": -0.09}, {"atom": "H259", "bonds_angstrom": {"S258": 1.337}, "iao_charge": 0.13}, {"atom": "Ga103", "bonds_angstrom": {"O106": 1.888, "S258": 2.281, "As92": 2.402, "As93": 2.437}, "bond_angles_degrees": [94.6, 97.3, 109.0, 111.3, 116.8, 124.2], "iao_charge": 0.46, "iao_charge_in_the_clean_stack": 0.43}, {"atom": "Ga100", "bonds_angstrom": {"O112": 1.811, "O107": 1.962, "As92": 2.451, "As91": 2.517}, "bond_angles_degrees": [91.4, 97.0, 99.7, 110.6, 124.2, 137.7], "iao_charge": 0.7, "iao_charge_in_the_clean_stack": 0.82}, {"atom": "O222", "bonds_angstrom": {"Al201": 1.749, "Al215": 1.776, "Al172": 2.031}, "bond_angles_degrees": [93.2, 131.6, 135.1], "iao_charge": -0.9, "iao_charge_in_the_clean_stack": -0.87}, {"atom": "O112", "bonds_angstrom": {"Al201": 1.736, "Ga100": 1.811}, "bond_angles_degrees": [113.4], "iao_charge": -0.86, "iao_charge_in_the_clean_stack": -0.86}, {"atom": "Al137", "bonds_angstrom": {"O211": 1.768, "O251": 1.781, "O179": 1.799, "O106": 1.837}, "bond_angles_degrees": [87.1, 91.5, 105.1, 116.5, 117.7, 123.8], "iao_charge": 1.33, "iao_charge_in_the_clean_stack": 1.29}, {"atom": "O113", "bonds_angstrom": {"Al175": 1.683, "Ga101": 1.809}, "bond_angles_degrees": [113.9], "iao_charge": -0.88, "iao_charge_in_the_clean_stack": -0.85}], "new_bonds_angstrom": {"Ga103–S258": 2.28, "Al147–O211": 2.18, "Al172–O222": 2.03, "Al181–S258": 2.4, "O234–Al246": 2.12, "S258–H259": 1.34}, "broken_bonds_angstrom": {"Ga100–O222": 2.89, "O112–Al137": 2.68, "O113–Al201": 2.67, "Al181–O211": 2.84, "Al192–O255": 2.74, "Al201–O251": 2.84}, "largest_move_of_a_host_atom_angstrom": {"within 5 Å": 0.76, "beyond": 0.37}, "included_correction_for_periodic_images_eV": -0.02, "near_atoms_angstrom": {"S258": [-0.11, -0.79, 0.28], "H259": [-1.11, 0.06, 0.51], "Ga103": [1.22, 0.73, -0.79], "As92": [-0.5, 1.81, -2.06], "O106": [2.08, 2.02, 0.3], "O211": [0.65, 0.87, 2.75], "Al181": [-0.25, -1.81, 2.44], "O112": [-0.77, 2.98, 0.92], "O110": [-2.15, -1.83, 1.59], "As93": [2.4, -0.94, -2.12], "Al137": [1.54, 2.22, 2.04], "O242": [1.68, -1.77, 2.53], "Ga100": [-1.96, 2.93, -0.44], "Ga98": [-2.39, -2.75, -0.03], "Al150": [-1.03, 1.02, 3.37], "As89": [-3.31, -1.07, -1.69], "O255": [-1.08, -0.85, 3.65], "O135": [-2.71, 0.91, 2.68], "O179": [3.04, 1.42, 2.64], "O107": [-3.68, 2.21, 0.17], "Al192": [-3.5, -0.8, 2.37], "Ga104": [3.72, 2.8, -0.31], "Al201": [-1.28, 3.96, 2.25], "O251": [1.48, 3.78, 2.88], "Ga101": [1.1, -4.99, -0.56], "Al175": [0.49, -5.05, 2.3], "O222": [-2.93, 4.41, 1.85], "O113": [0.03, -5.58, 0.77], "Al172": [-4.57, 3.41, 1.19], "As91": [-3.11, 4.57, -1.96], "Al215": [-3.78, -5.37, 1.91]}}], "hydrogen's_vibrations_in_r²SCAN": {"charge": "0", "stretches_with_only_that_bond's_atoms_moving_per_cm": [{"bond": "S258–H259", "length_angstrom": 1.34, "with_H": {"harmonic": 2676, "anharmonic_fundamental": 2573}, "with_D": {"harmonic": 1922, "anharmonic_fundamental": 1868}}]}, "higher_forms_with_the_passivant": {"charge 0": {"HSE06": [{"eV_higher": 0.1, "net_spin_moment_mu_B": 0, "new_bonds_angstrom": {"Ga103–S258": 2.33, "Al172–O222": 2.04, "Al181–S258": 2.36, "O234–Al246": 2.14, "S258–H259": 1.34}, "broken_bonds_angstrom": {"Ga100–O222": 2.89, "O112–Al137": 2.63, "O113–Al201": 2.7, "Al181–O211": 2.78, "Al192–O255": 2.73, "Al201–O251": 2.83}}], "r²SCAN": [{"eV_higher": 0.12, "net_spin_moment_mu_B": 0, "new_bonds_angstrom": {"Ga103–S258": 2.32, "Al172–O222": 2.03, "Al181–S258": 2.37, "O234–Al246": 2.15, "S258–H259": 1.35}, "broken_bonds_angstrom": {"Ga100–O222": 2.9, "O112–Al137": 2.6, "O113–Al201": 2.7, "Al181–O211": 2.78, "Al192–O255": 2.73, "Al201–O251": 2.83}}, {"eV_higher": 0.18, "net_spin_moment_mu_B": 0, "new_bonds_angstrom": {"Ga103–S258": 2.32, "Al147–O211": 2.18, "Al181–S258": 2.36, "S258–H259": 1.35}, "broken_bonds_angstrom": {"Al181–O211": 2.55, "Al192–O255": 2.61}}, {"eV_higher": 0.28, "net_spin_moment_mu_B": 0, "new_bonds_angstrom": {"Ga103–O112": 1.94, "Ga103–S258": 2.3, "Al147–O211": 2.15, "Al172–O222": 2.13, "Al181–S258": 2.44, "O234–Al246": 2.07, "S258–H259": 1.34}, "broken_bonds_angstrom": {"As93–Ga103": 3.47, "Ga100–O222": 2.85, "O112–Al137": 3.19, "Al181–O211": 2.88, "Al192–O255": 2.68, "Al201–O251": 2.86}}]}}, "charges_tried_and_not_held_with_the_passivant": {"r²SCAN": {"+2": "a hole lay in the stack's own filled states, wholly or in part", "+1": "a hole lay in the stack's own filled states, wholly or in part"}}, "run_times": ["r²SCAN relaxation in our DFT code, 12 runs (256 to 257 atoms): 99 to 573 s each on 16 vCPUs (AMD EPYC, Intel Xeon).", "search of the defect's forms with the learned potential PET-MAD, 3 runs (256 to 258 atoms): 257 to 361 s each on 16 vCPUs (AMD EPYC).", "r²SCAN single point with a search for lower states in our DFT code, 4 runs (256 to 257 atoms): 109 to 255 s each on 32 vCPUs (AMD EPYC).", "r²SCAN rough single points on the proposed forms in our DFT code, 5 runs (256 to 258 atoms): 113 to 267 s each on 16 vCPUs (AMD EPYC, AMD EPYC 9755, Intel Xeon 6975P-C).", "HSE06 relaxation in our DFT code, 2 runs (256 to 257 atoms): 25 to 29 s each on one H200.", "HSE06 single point with a search for lower states in our DFT code, 3 runs (256 to 257 atoms): 46 to 70 s each on one H200.", "HSE06 relaxation in our DFT code, 4 runs (256 to 258 atoms): 20 to 29 s each on one H100.", "HSE06 single point with a search for lower states in our DFT code, 2 runs (256 to 258 atoms): 51 s each on one H100.", "HISS single point with a search for lower states in our DFT code, 4 runs (256 to 257 atoms): 70 to 120 s each on one H200.", "TASK single point with a search for lower states in our DFT code, 4 runs (256 to 257 atoms): 106 to 202 s each on 32 vCPUs (AMD EPYC).", "r²SCAN relaxation in our DFT code, 12 runs (257 to 258 atoms): 13 to 24 s each on one H100.", "relaxations with a learned potential, and not DFT, 2 runs (258 atoms): 6 to 15 s each on one shared H100.", "r²SCAN single point with a search for lower states in our DFT code (258 atoms): 15 s on one H100.", "HISS single point with a search for lower states in our DFT code (258 atoms): 77 s on one H100.", "r²SCAN displacements of hydrogen in our DFT code (258 atoms): 573 s on 16 vCPUs (AMD EPYC 9755)."]}